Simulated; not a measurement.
{"formula": "DyPt2Si", "space_group": "Pnma", "property": "orbital make-up of the electronic states", "method": {"name": "r²SCAN, with Löwdin's projections of the states", "program": "our DFT code", "known_error": "In our tests on 61 crystals, our DFT code and VASP agreed within 0.05 eV on a centre and 1 point on a share nine times in ten, but another choice of orbitals often changes a share by 10 to 60% of itself, and typically moves a centre by 0.1 eV, or by 0.3 for an early metal's d and 0.7 for a metal's p."}, "notes": ["Our DFT code projects the states on free atoms' orbitals, made orthogonal by Löwdin's method, and our own script averages over energy, so counts and shares are approximate.", "A shell's centre is the mean energy of the middle 80% of its filled states, over all its element's atoms, and its marks are the means around their 10% and 90% points. Its count includes its share of the bonds, so a formally empty shell has one too.", "Energies are from the Fermi level, and states are counted down to −12 eV, or −17 for Dy 5d and Si 3p. A shell may have gaps between its marks, so its centre is a mean and needn't be a level. Weight in a distant band can pull a mark far out, and the centre too.", "Densities of states are of both spins, and are converged to about 5%, except beside narrow peaks and in dips. Those at the Fermi level are averaged over about 0.1 eV, so beside a steep edge they take in its tail.", "The rest of the states lies in shells that aren't named, such as most elements' outer s, or in no orbital, as between the atoms. Most metals' empty p shells aren't projected on, so their neighbours' counts and shares take in part of that weight.", "The d shell of Dy is wide enough to take in part of the neighbours' states, so its weight in the filled states and at the Fermi level can be too high.", "These states are calculated without spin–orbit coupling, which would split Pt 5d.", "The remaining notes are on the crystal's structure and ground state.", "Dy is calculated as trivalent, with its 4f electrons held in the core, so their moment and levels are left out. Its PAW file is pslibrary's, regenerated with an added f projector that was set by agreement with VASP.", "The ground state's values with spin–orbit coupling are our DFT code's without it, plus the changes that VASP finds in r²SCAN, since our DFT code can't add it with our PAW files that hold 4f electrons in the core."], "values": {"filled_shells": {"Dy 5d": {"electrons_per_atom": 2.2, "centre_eV": -3.35, "lower_mark_eV": -7.5, "upper_mark_eV": -0.6}, "Pt 5d": {"electrons_per_atom": 9.0, "centre_eV": -3.95, "lower_mark_eV": -6.0, "upper_mark_eV": -2.0}, "Si 3p": {"electrons_per_atom": 2.9, "centre_eV": -4.46, "lower_mark_eV": -7.1, "upper_mark_eV": -1.0}}, "states_at_the_fermi_level_per_eV_per_atom": 0.36, "mean_states_per_eV_per_atom_in_ranges_from_the_fermi_level": {"−1.5 to 0 eV": 0.39, "−0.3 to 0 eV": 0.31, "0 to 0.3 eV": 0.4, "0 to 1.5 eV": 0.35}, "shares_at_the_fermi_level_percent": {"Dy 5d": 33, "Pt 5d": 22, "Si 3p": 19, "the rest": 26}, "states_at_the_fermi_level_per_eV_per_atom_of_its_element": {"Dy 5d": 0.47, "Pt 5d": 0.16, "Si 3p": 0.27}}, "structure": {"cell": {"a": 7.288, "b": 6.917, "c": 5.509}, "sites": [["Dy", "4c", 0.0264, 0.25, 0.1378], ["Pt", "8d", 0.1808, 0.0509, 0.5908], ["Si", "4c", 0.3786, 0.25, 0.8627]], "relaxed_in": "r²SCAN", "starting_structure": "a calculated one from the Materials Project"}, "ground_state": {"method": "r²SCAN", "program": "our DFT code", "energy_above_hull_meV_per_atom": 0, "magnetic_order_without_4f_moments": "none"}, "notes_on_the_results": {"notes": ["Within 1.5 eV of the Fermi level the density of states, per eV and atom and averaged over about 0.1 eV, is highest (0.54) at the lower end of that range. Within 1.5 eV of the Fermi level it is lowest (0.27) at +0.85 eV."]}, "run_times": {"this_property": ["Our DFT code, r²SCAN single point with density of states (16 atoms, 175 k-points, 1,080-point k-mesh for the density of states): 54 s on 16 vCPUs (AMD EPYC)."]}}